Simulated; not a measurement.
{"formula": "ZrV2Ni4As4", "space_group": "Pm", "property": "band gap", "method": {"name": "HSE06, without phonons or spin–orbit coupling", "program": "dft", "known_error": "In our tests HSE06 closed several narrow gaps, of up to 0.3 eV, and an optical one of 0.75 eV. A zero can also be false where the real crystal has a lower symmetry."}, "notes": ["The run keeps the crystal's symmetry, so it could miss a gap that needs orbitals or charges to order.", "The remaining notes are on the crystal's structure and ground state.", "r²SCAN can give a metal moments that are too large, or that the real one lacks, and can choose the wrong order."], "structure": {"cell": {"a": 6.119, "b": 3.757, "c": 7.039, "beta": 90.28}, "sites": [["Zr", "1a", 0, 0, 0], ["V", "1b", 0.0625, 0.5, 0.3719], ["V", "1b", 0.5441, 0.5, 0.4982], ["Ni", "1a", 0.3717, 0, 0.2508], ["Ni", "1a", 0.8849, 0, 0.6256], ["Ni", "1b", 0.1558, 0.5, 0.7405], ["Ni", "1b", 0.6804, 0.5, 0.1257], ["As", "1a", 0.2741, 0, 0.5772], ["As", "1a", 0.7577, 0, 0.3184], ["As", "1b", 0.3083, 0.5, 0.0625], ["As", "1b", 0.7537, 0.5, 0.7968]], "relaxed_in": "r²SCAN", "starting_structure": "a calculated one from the Open Quantum Materials Database"}, "values": {"band_gap_eV": 0.0}, "ground_state": {"method": "r²SCAN", "program": "dft", "energy_above_hull_meV_per_atom": 20, "band_gap_eV": 0.0, "magnetic_order": "antiferromagnetic"}, "run_times": {"this_property": ["HSE06 single point with band energies (22 atoms, 48 k-points, bands at 10 k-points, spin-polarised): 2.8 min on 32 vCPUs (AMD EPYC).", "HSE06 single point (22 atoms, 48 k-points, spin-polarised): 4.3 min on 16 vCPUs (AMD EPYC).", "Together these used 2.6 vCPU-hours."]}}